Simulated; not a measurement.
{"material": "amorphous SiO₂/largely crystalline HfO₂ with an oxide layer of 50% Mo and 50% Ti", "family": "dipole layers between amorphous silica and largely crystalline hafnia", "design": {"dopant": "Mo", "codopant": "Ti", "share": 50}, "added_cations_1e14_per_cm2": {"Mo": 3.63, "Ti": 3.63}, "method": "Learned potentials made this structure. NEP89 quenched the two films, and PET-MAD relaxed them, and then, with every mass set to 25 u, melted the middle of the stack at 5000 K, held it at 3200 K for 4.5 ps, cooled it to 1400 K in 9 ps and then to 100 K, and relaxed it. r²SCAN at 500 eV (PAW, Γ point, dipole correction) then relaxed it for up to 12 steps, towards 0.12 eV/Å. Atoms tagged 0 stayed where the potentials put them, and those tagged 2 moved as one body. The undoped stacks' and crystalline oxides' values were calculated beforehand in the DFT code, with the same PAW files. A threshold shift is the vacuum step of a blank, which is the same stack with a layer of HfO₂, less this stack's.", "check_against_measurements": "This method missed its check: for six elements, differences between mean shifts were 0.32 V off, where 0.25 was allowed and predicting no change gives 0.44. That supports a large change's direction, and not its size. The other quantities are unchecked. No measured shift was compared for Mo. Measured with Ti alone, in other stacks: about +0.25 V for 1 nm of its oxide (Maeng et al., Applied Physics Letters 96, 082905, 2010).", "limits": "There is no silicon channel, gate metal or fixed charge, and the layer was put at the interface by hand. The potentials have no explicit long-range electrostatics. PET-MAD's energies favour large dipoles more than r²SCAN's do, so it probably exaggerates differences between layers. The slab's free faces can set its gap. The melt's height is fixed by an assumed volume for each oxide, which the added thickness mostly repeats.", "note": "This is one small glass. Its step scatters from glass to glass by 0.6 to 1.2 V, depending on the layer, so only the mean of many is a prediction. A state's shares are as the DFT code divides it among the atoms, and another division would give other shares.", "zero_of_the_shifts": "The blank only adds HfO₂ to HfO₂, which should shift nothing, yet its vacuum step lies 0.26 ± 0.05 V from that of the stack with no layer, for an unknown cause. So the zero of these shifts is unsure by about that much, and those from the blank were mostly more negative than the measured ones.", "threshold_shift_of_all_cells_V": {"mean": -0.268, "standard_error": 0.067, "cells": 127, "mean_from_the_stack_with_no_layer": -0.002}, "r2SCAN": {"vacuum_step_hafnia_less_silica_eV": -0.815, "slab_gap_eV": 2.29, "highest_filled_state_shares": {"O": 0.94, "Si": 0.0, "Hf": 0.06, "Mo": 0.0, "Ti": 0.0}, "lowest_empty_state_shares": {"O": 0.35, "Si": 0.01, "Hf": 0.01, "Mo": 0.45, "Ti": 0.18}, "threshold_shift_V": -0.201, "largest_force_left_eV_per_angstrom": 0.078, "dopants": {"Mo": {"effective_coordination_number": 3.89, "oxygen_bond_angstrom": 1.776, "share_of_its_oxygens_on_Si": 0.19, "share_of_its_oxygens_on_Hf": 0.38}, "Ti": {"effective_coordination_number": 4.29, "oxygen_bond_angstrom": 1.866, "share_of_its_oxygens_on_Si": 0.33, "share_of_its_oxygens_on_Hf": 0.27}}, "Si_O_Si_bridges": 42, "oxygens_on_one_Si": 12, "O_O_bonds": 0}, "structure_from_the_learned_potentials": {"cell_angstrom": [10.5, 10.5, 30.0], "elements": "O Si O O O Si Si Si Si O O Si O O O O Si O O O O O O Si O Si O O O O O Si O O O O Si O O Si O O Si O Si Si O O O Si Si Si Si O Si Si O Si O O O Si Si O O O O O O O O O O Hf O O O Hf Hf Hf O O O Hf O O O O Hf Hf Hf Hf O Hf Hf O O O O O Hf Hf O O O Hf Hf Hf O O O O O O O Hf O O O O O O O Hf O O Hf Hf Hf O O Hf O O O O Hf O O O O O O Hf Mo O O O Ti O O O O O O Mo Ti O O O O Ti O Mo Mo O Ti O O O O O", "tags": "1001110111111100000110001101011101111010101110000101000111010000011100012222111221212111111121221122212122212222111211122112121221112211221122121111111111111111111111111111", "positions_angstrom": [[5.832, 7.137, 11.358], [4.524, 10.298, 5.898], [1.972, 4.996, 6.444], [3.442, 10.184, 10.144], [3.92, 4.887, 11.104], [4.885, 1.899, 11.414], [3.104, 3.962, 7.014], [9.875, 6.157, 12.001], [6.517, 7.932, 10.113], [0.757, 8.596, 10.374], [8.433, 6.024, 12.706], [0.744, 8.772, 11.988], [3.65, 1.085, 12.151], [7.144, 4.588, 10.907], [4.598, 0.019, 7.536], [3.506, 0.895, 5.235], [0.924, 6.164, 6.909], [7.426, 4.479, 6.291], [9.435, 8.549, 8.608], [0.101, 4.715, 12.06], [7.438, 9.036, 10.913], [1.912, 10.171, 6.84], [0.801, 6.593, 8.479], [9.848, 1.529, 6.242], [0.297, 7.348, 12.645], [9.832, 0.973, 12.653], [3.828, 8.836, 5.674], [8.223, 0.887, 12.225], [4.62, 3.964, 6.347], [4.751, 9.295, 12.467], [4.282, 2.612, 10.089], [10.427, 7.562, 9.44], [3.237, 8.404, 8.193], [6.087, 0.935, 10.884], [6.952, 9.349, 19.245], [5.153, 2.888, 12.678], [3.45, 10.027, 11.765], [7.57, 10.186, 7.491], [0.25, 1.56, 19.004], [2.565, 8.672, 6.718], [10.24, 9.933, 12.456], [9.697, 3.078, 6.649], [0.205, 5.522, 17.765], [5.89, 5.397, 13.233], [7.28, 4.865, 12.538], [2.15, 1.126, 6.118], [9.974, 0.565, 7.556], [9.91, 5.659, 6.526], [6.497, 2.114, 6.878], [3.306, 3.9, 9.951], [7.138, 0.727, 6.308], [7.534, 0.174, 10.93], [8.919, 4.444, 6.997], [8.658, 4.427, 8.616], [4.135, 9.626, 8.821], [7.278, 5.01, 9.348], [5.501, 8.84, 9.277], [1.039, 3.429, 11.825], [6.092, 4.233, 8.494], [2.169, 9.37, 12.442], [2.488, 2.455, 7.014], [8.942, 10.105, 8.374], [6.124, 3.7, 6.95], [1.508, 7.546, 6.235], [8.492, 1.073, 5.463], [7.12, 6.671, 9.25], [8.587, 0.432, 9.731], [9.626, 6.577, 10.446], [3.309, 4.565, 8.48], [6.03, 0.002, 5.362], [0.724, 1.404, 5.385], [1.789, 3.554, 10.386], [3.586, 2.718, 22.947], [5.336, 3.835, 23.228], [0.09, 5.245, 22.746], [5.33, 5.206, 24.697], [8.886, 6.642, 20.737], [7.159, 0.32, 20.693], [7.125, 5.379, 20.552], [7.089, 1.252, 24.338], [7.087, 10.495, 22.756], [1.832, 1.351, 20.955], [1.835, 10.456, 24.71], [5.394, 2.709, 19.188], [7.084, 7.969, 22.939], [5.285, 9.318, 21.152], [1.929, 9.326, 21.138], [5.389, 1.392, 20.751], [5.289, 8.024, 19.581], [3.579, 0.27, 20.666], [1.876, 8.169, 19.53], [1.702, 2.725, 19.392], [3.575, 5.246, 22.747], [10.488, 5.418, 20.704], [8.84, 3.834, 23.231], [8.833, 5.208, 24.698], [2.651, 0.158, 17.118], [5.326, 4.043, 20.912], [8.842, 10.456, 24.708], [5.337, 10.457, 24.711], [5.334, 9.087, 23.238], [3.586, 5.448, 20.575], [3.584, 10.494, 22.754], [5.325, 6.559, 20.942], [0.089, 2.719, 22.949], [3.58, 6.497, 24.332], [1.837, 3.836, 23.235], [0.002, 0.359, 20.587], [0.088, 10.496, 22.75], [0.083, 7.97, 22.942], [5.34, 2.399, 24.758], [1.829, 7.649, 24.762], [8.783, 1.34, 20.836], [5.907, 9.718, 16.569], [3.509, 1.745, 19.102], [3.588, 1.249, 24.338], [3.747, 9.58, 14.984], [8.824, 4.204, 21.098], [5.954, 7.868, 14.563], [1.839, 2.398, 24.765], [5.335, 7.646, 24.76], [1.56, 5.672, 16.899], [6.91, 1.232, 18.665], [7.082, 6.499, 24.327], [8.753, 9.308, 21.063], [7.079, 5.245, 22.742], [7.76, 1.965, 14.456], [8.835, 9.087, 23.234], [0.089, 1.248, 24.338], [9.341, 5.233, 16.991], [8.111, 0.763, 16.164], [8.784, 8.156, 19.368], [7.091, 2.72, 22.944], [8.83, 7.649, 24.759], [0.418, 4.388, 18.932], [1.891, 4.065, 21.026], [1.833, 9.087, 23.235], [3.582, 7.97, 22.948], [3.561, 6.913, 19.116], [6.226, 0.54, 14.22], [1.833, 5.207, 24.709], [8.838, 2.399, 24.765], [0.055, 6.846, 18.73], [0.083, 6.501, 24.332], [5.261, 9.487, 14.295], [7.773, 3.524, 13.25], [3.674, 6.651, 13.557], [7.551, 3.182, 16.021], [7.625, 4.583, 17.044], [9.662, 1.498, 14.15], [7.03, 6.869, 19.07], [4.988, 2.17, 17.129], [3.604, 9.358, 19.215], [8.547, 8.996, 17.431], [3.139, 7.425, 10.961], [4.203, 6.514, 11.896], [3.71, 3.134, 13.844], [2.18, 3.023, 17.186], [0.239, 2.015, 11.804], [6.624, 5.678, 16.006], [3.308, 1.717, 14.9], [5.254, 6.086, 14.97], [1.739, 6.605, 20.803], [7.322, 10.317, 17.387], [3.294, 1.669, 16.744], [0.118, 9.253, 19.296], [3.271, 5.056, 16.986], [4.003, 4.35, 15.223], [2.176, 3.484, 12.994], [6.901, 4.161, 18.763], [4.162, 6.482, 16.464], [3.791, 4.366, 18.734]]}, "structure_after_r2SCAN": {"cell_angstrom": [10.5, 10.5, 30.0], "elements": "O Si O O O Si Si Si Si O O Si O O O O Si O O O O O O Si O Si O O O O O Si O O O O Si O O Si O O Si O Si Si O O O Si Si Si Si O Si Si O Si O O O Si Si O O O O O O O O O O Hf O O O Hf Hf Hf O O O Hf O O O O Hf Hf Hf Hf O Hf Hf O O O O O Hf Hf O O O Hf Hf Hf O O O O O O O Hf O O O O O O O Hf O O Hf Hf Hf O O Hf O O O O Hf O O O O O O Hf Mo O O O Ti O O O O O O Mo Ti O O O O Ti O Mo Mo O Ti O O O O O", "tags": "1001110111111100000110001101011101111010101110000101000111010000011100012222111221212111111121221122212122212222111211122112121221112211221122121111111111111111111111111111", "positions_angstrom": [[5.869, 7.103, 11.357], [4.524, 10.298, 5.898], [1.972, 4.996, 6.444], [3.421, 10.157, 10.136], [4.002, 4.857, 11.068], [4.895, 1.869, 11.436], [3.104, 3.962, 7.014], [9.901, 6.134, 12.001], [6.518, 7.919, 10.115], [0.784, 8.574, 10.369], [8.47, 5.956, 12.715], [0.78, 8.746, 11.983], [3.666, 1.033, 12.135], [7.185, 4.55, 10.892], [4.598, 0.019, 7.536], [3.506, 0.895, 5.235], [0.924, 6.164, 6.909], [7.426, 4.479, 6.291], [9.435, 8.549, 8.608], [0.158, 4.711, 12.035], [7.456, 9.026, 10.89], [1.912, 10.171, 6.84], [0.801, 6.593, 8.479], [9.848, 1.529, 6.242], [0.308, 7.336, 12.643], [9.902, 0.965, 12.645], [3.828, 8.836, 5.674], [8.285, 0.863, 12.215], [4.62, 3.964, 6.347], [4.792, 9.23, 12.405], [4.317, 2.575, 10.088], [10.428, 7.56, 9.444], [3.237, 8.404, 8.193], [6.115, 0.92, 10.909], [6.897, 8.784, 19.002], [5.159, 2.834, 12.716], [3.486, 9.977, 11.759], [7.57, 10.186, 7.491], [0.115, 1.004, 18.886], [2.565, 8.672, 6.718], [10.29, 9.927, 12.427], [9.697, 3.078, 6.649], [0.249, 5.007, 17.599], [5.919, 5.311, 13.185], [7.324, 4.793, 12.524], [2.15, 1.126, 6.118], [9.974, 0.565, 7.556], [9.91, 5.659, 6.526], [6.497, 2.114, 6.878], [3.353, 3.873, 9.946], [7.138, 0.727, 6.308], [7.557, 0.162, 10.932], [8.919, 4.444, 6.997], [8.658, 4.427, 8.616], [4.135, 9.626, 8.821], [7.282, 5.006, 9.346], [5.493, 8.828, 9.284], [1.105, 3.426, 11.846], [6.092, 4.233, 8.494], [2.21, 9.318, 12.446], [2.488, 2.455, 7.014], [8.942, 10.105, 8.374], [6.124, 3.7, 6.95], [1.508, 7.546, 6.235], [8.492, 1.073, 5.463], [7.118, 6.661, 9.236], [8.596, 0.438, 9.724], [9.628, 6.578, 10.454], [3.309, 4.565, 8.48], [6.03, 0.002, 5.362], [0.724, 1.404, 5.385], [1.845, 3.534, 10.4], [3.557, 2.104, 22.774], [5.307, 3.221, 23.055], [0.06, 4.631, 22.573], [5.3, 4.592, 24.524], [8.865, 6.09, 20.548], [7.112, -0.285, 20.535], [7.125, 4.818, 20.388], [7.06, 0.638, 24.165], [7.058, 9.881, 22.583], [1.784, 0.745, 20.789], [1.806, 9.841, 24.537], [5.376, 2.173, 19.026], [7.054, 7.355, 22.766], [5.268, 8.708, 20.944], [1.92, 8.725, 20.97], [5.347, 0.791, 20.553], [5.271, 7.496, 19.311], [3.534, -0.312, 20.488], [1.808, 7.594, 19.361], [1.598, 2.133, 19.231], [3.545, 4.632, 22.574], [10.457, 4.866, 20.547], [8.81, 3.219, 23.058], [8.804, 4.594, 24.525], [2.579, -0.284, 16.932], [5.296, 3.465, 20.798], [8.812, 9.842, 24.535], [5.307, 9.842, 24.538], [5.304, 8.472, 23.065], [3.566, 4.832, 20.418], [3.554, 9.88, 22.581], [5.27, 6.003, 20.635], [0.059, 2.104, 22.776], [3.55, 5.883, 24.159], [1.808, 3.222, 23.062], [-0.058, -0.22, 20.456], [0.059, 9.882, 22.577], [0.053, 7.356, 22.769], [5.311, 1.784, 24.584], [1.8, 7.035, 24.588], [8.726, 0.738, 20.774], [6.016, 9.418, 16.339], [3.458, 1.209, 18.966], [3.558, 0.635, 24.165], [3.806, 9.433, 14.894], [8.808, 3.642, 20.912], [6.04, 7.703, 14.399], [1.81, 1.784, 24.592], [5.305, 7.032, 24.587], [1.637, 5.232, 16.792], [6.997, 0.736, 18.552], [7.052, 5.885, 24.154], [8.694, 8.708, 20.864], [7.05, 4.63, 22.569], [7.78, 1.828, 14.374], [8.805, 8.472, 23.061], [0.059, 0.633, 24.165], [9.381, 4.748, 16.815], [8.17, 0.481, 16.001], [8.753, 7.61, 19.155], [7.061, 2.106, 22.771], [8.8, 7.034, 24.586], [0.415, 3.871, 18.766], [1.877, 3.474, 20.85], [1.803, 8.472, 23.062], [3.553, 7.355, 22.775], [3.431, 6.229, 18.783], [6.271, 0.409, 14.12], [1.804, 4.592, 24.535], [8.808, 1.785, 24.592], [0.045, 6.319, 18.569], [0.053, 5.886, 24.158], [5.344, 9.339, 14.252], [7.799, 3.441, 13.227], [3.692, 6.494, 13.576], [7.384, 2.931, 15.972], [7.598, 4.31, 17.003], [9.722, 1.479, 14.141], [7.074, 6.27, 18.806], [4.983, 1.625, 17.03], [3.566, 8.73, 19.026], [8.64, 8.656, 17.288], [3.154, 7.362, 11.007], [4.247, 6.456, 11.917], [3.741, 3.088, 13.924], [2.066, 2.474, 17.162], [0.296, 2.017, 11.805], [6.725, 5.491, 15.932], [3.289, 1.602, 14.824], [5.334, 5.959, 14.948], [1.739, 6.03, 20.636], [7.434, 9.978, 17.203], [3.244, 1.241, 16.654], [0.1, 8.692, 19.153], [3.435, 5.066, 17.122], [4.131, 4.259, 15.316], [2.231, 3.492, 13.02], [6.885, 3.643, 18.654], [4.331, 6.48, 16.459], [3.935, 3.845, 18.573]]}, "run_times": ["melt and quench of 2 cells with the learned potential PET-MAD, 64 runs (172 atoms): 2,129 to 6,232 s each on 4 vCPUs (AMD EPYC, Intel Xeon).", "r²SCAN relaxation, 128 runs (172 atoms): 163 to 1,168 s each on 16 vCPUs (AMD EPYC, Intel Xeon).", "HSE06 single point, 4 runs (172 atoms): 788 to 1,011 s each on 16 vCPUs (AMD EPYC)."]}